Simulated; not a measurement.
{"formula": "Zr2ON2", "space_group": "P1", "property": "band gap", "method": {"name": "HSE06, without phonons or spin–orbit coupling, but for the values that name the coupling", "program": "dft", "known_error": "In our tests on 150 semiconductors to which it gave 1 to 4 eV, HSE06 missed the measured gap by 0.3 eV on average, and was up to about 1 eV too narrow in ionic ones."}, "notes": ["HSE06's band edges were sought on its k-mesh, at points where the ground state's bands lie at or near their edges, and where its own levels pointed to a narrower gap. So a place that symmetry doesn't fix is usually taken from those bands, and is only rough.", "Coordinates of k are in the reciprocal axes of the conventional cell."], "values": {"band_gap_eV": 2.81, "gap_type": "indirect", "valence_top_at": "near k = (0.29, 0.24, −0.28)", "conduction_bottom_at": "Γ", "least_direct_gap_eV": 2.89, "least_direct_gap_at": "Γ", "band_gap_with_spin_orbit_eV": 2.8}, "structure": {"cell": {"a": 8.772, "b": 8.78, "c": 8.795, "alpha": 109.42, "beta": 109.53, "gamma": 109.35}, "sites": [["Zr", "1a", 0, 0, 0], ["Zr", "1a", 0.0042, 0.5055, 0.5026], ["Zr", "1a", 0.0337, 0.2443, 0.7178], ["Zr", "1a", 0.2164, 0.4658, 0.1888], ["Zr", "1a", 0.2394, 0.7137, 0.9701], ["Zr", "1a", 0.2614, 0.2131, 0.4712], ["Zr", "1a", 0.2808, 0.9662, 0.749], ["Zr", "1a", 0.4579, 0.1789, 0.2202], ["Zr", "1a", 0.4992, 0.9272, 0.4409], ["Zr", "1a", 0.5104, 0.4319, 0.9378], ["Zr", "1a", 0.5431, 0.7546, 0.7203], ["Zr", "1a", 0.7271, 0.4648, 0.6903], ["Zr", "1a", 0.7517, 0.7252, 0.4729], ["Zr", "1a", 0.7587, 0.2104, 0.9663], ["Zr", "1a", 0.7832, 0.9581, 0.2515], ["Zr", "1a", 0.9661, 0.6713, 0.2194], ["O", "1a", 0.015, 0.2465, 0.455], ["O", "1a", 0.028, 0.9476, 0.2411], ["O", "1a", 0.2872, 0.6937, 0.7294], ["O", "1a", 0.3, 0.4916, 0.9825], ["O", "1a", 0.4716, 0.4862, 0.7069], ["O", "1a", 0.5241, 0.9503, 0.1949], ["O", "1a", 0.5287, 0.2354, 0.0238], ["O", "1a", 0.7195, 0.4368, 0.4163], ["N", "1a", 0.0256, 0.7551, 0.5053], ["N", "1a", 0.2142, 0.9422, 0.9595], ["N", "1a", 0.2153, 0.7276, 0.2033], ["N", "1a", 0.2446, 0.1753, 0.7013], ["N", "1a", 0.2635, 0.2572, 0.2442], ["N", "1a", 0.4802, 0.6689, 0.4368], ["N", "1a", 0.4921, 0.1845, 0.4798], ["N", "1a", 0.509, 0.9854, 0.6994], ["N", "1a", 0.7042, 0.6831, 0.195], ["N", "1a", 0.7424, 0.9764, 0.0065], ["N", "1a", 0.757, 0.4505, 0.9329], ["N", "1a", 0.785, 0.9887, 0.5124], ["N", "1a", 0.7959, 0.7419, 0.741], ["N", "1a", 0.981, 0.2027, 0.9234], ["N", "1a", 0.983, 0.4754, 0.7383], ["N", "1a", 0.9909, 0.4392, 0.2427]], "relaxed_in": "r²SCAN", "starting_structure": "a calculated one from the Materials Project"}, "ground_state": {"method": "r²SCAN", "program": "dft", "energy_above_hull_meV_per_atom": 0, "band_gap_eV": 2.1, "magnetic_order": "none"}, "notes_on_the_results": {"notes": ["The gap with spin–orbit coupling is HSE06's, less the 0.01 eV that the coupling takes from the gap in r²SCAN on this structure."]}, "run_times": {"this_property": ["HSE06 single point with band energies (40 atoms, 3×3×3 k-mesh, bands at 8 k-points): 71 s on 32 vCPUs (AMD EPYC).", "r²SCAN+SOC single point with band energies (40 atoms, 3×3×3 k-mesh, with a search for the band edges over many further k-points): 4.2 min on 16 vCPUs (AMD EPYC).", "Together these used 1.7 vCPU-hours.", "Of these, the runs added for a study of the band edges with spin–orbit coupling (methods run: r²SCAN+SOC) used 66 vCPU-minutes.", "A calculation may also rest on runs that weren't added for it."]}}